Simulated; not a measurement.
{"formula": "SrY4Mg5", "space_group": "P4/mmm", "property": "magnetic moments under pressure", "method": {"name": "r²SCAN, from cells of slightly less and more volume with the shape and atoms relaxed, at 0 K", "program": "dft", "known_error": "In our tests of r²SCAN on three strongly magnetic metals, the net moment's fall with pressure was within 12% of the measured one in two of them, but three times too small in YFe₂, and in 29 crystals whose d ln m/d ln V was 1 or more, another meta-GGA found no magnetic order in half, and typically differed by a factor of two in the rest."}, "caution": "The crystal's structure or ground state is in some doubt; see the notes after the results.", "values": {"log_moment_slope_with_log_volume": 0.25, "hydrostatic_bulk_modulus_GPa": 37.6}, "structure": {"cell": {"a": 3.864, "c": 19.654}, "sites": [["Sr", "1a", 0, 0, 0], ["Y", "2g", 0, 0, 0.2136], ["Y", "2g", 0, 0, 0.4043], ["Mg", "1d", 0.5, 0.5, 0.5], ["Mg", "2h", 0.5, 0.5, 0.1196], ["Mg", "2h", 0.5, 0.5, 0.3085]], "relaxed_in": "r²SCAN", "starting_structure": "a calculated one from the Alexandria database"}, "ground_state": {"method": "r²SCAN", "program": "dft", "energy_above_hull_meV_per_atom": 14, "magnetic_order": "ferrimagnetic", "kind_of_order_is_decided_in_this_method": false}, "notes_on_the_results": {"notes": ["With 2% less and more volume (steps of 0.02 in ln V), and the shape and atoms relaxed, in the same magnetic order, the pressure changes by +0.78 and −0.73 GPa, which is a bulk modulus of 37.6 GPa. Each 1% of volume changes a by 0.33% and c by 0.34%.", "The integral of the spin density's size, which is 0.11 μB per atom, changes by −0.44% when squeezed and by +0.57% when stretched, so d ln m/d ln V is 0.25. The net moment changes by −0.003 and +0.001 μB per formula unit.", "The remaining notes are on the crystal's structure and ground state.", "The magnetic order is undecided, since a rougher run with opposed spins, which are slight within the atomic spheres, ended near or below parallel spins and wasn't followed up. DFT often gives a metal weak moments that the real one lacks, so this one's may not be real."]}, "run_times": {"this_property": ["r²SCAN relaxation in a fixed cell, 5 runs (10 atoms, 324 k-points, spin-polarised): from 14 s (1 step) to 52 s (3 steps) on 16 vCPUs (AMD EPYC), summing to 2.9 min."]}}